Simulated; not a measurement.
{"formula": "Ba2SrAg", "space_group": "Cmcm", "property": "orbital make-up of the electronic states", "method": {"name": "r²SCAN, with Löwdin's projections of the states", "program": "our DFT code", "known_error": "In our tests on 61 crystals, our DFT code and VASP agreed within 0.05 eV on a centre and 1 point on a share nine times in ten, but another choice of orbitals often changes a share by 10 to 60% of itself, and typically moves a centre by 0.1 eV, or by 0.3 for an early metal's d and 0.7 for a metal's p."}, "notes": ["Our DFT code projects the states on free atoms' orbitals, made orthogonal by Löwdin's method, and our own script averages over energy, so counts and shares are approximate.", "A shell's centre is the mean energy of the middle 80% of its filled states, over all its element's atoms, and its marks are the means around their 10% and 90% points. Its count includes its share of the bonds, so a formally empty shell has one too.", "Energies are from the Fermi level, and states are counted down to −12 eV, or −17 for Ba 5p. A shell may have gaps between its marks, so its centre is a mean and needn't be a level. Weight in a distant band can pull a mark far out, and the centre too.", "Densities of states are of both spins, and are converged to about 5%, except beside narrow peaks and in dips. Those at the Fermi level are averaged over about 0.1 eV, so beside a steep edge they take in its tail.", "The rest of the states lies in shells that aren't named, such as most elements' outer s, or in no orbital, as between the atoms. Most metals' empty p shells aren't projected on, so their neighbours' counts and shares take in part of that weight.", "The empty d shells of Ba and Sr are projected on for the shares, and not for the counts.", "The d shells of Ba and Sr are wide enough to take in part of the neighbours' states, so their weight at the Fermi level can be too high.", "These states are calculated without spin–orbit coupling, which would split Ba 5p.", "The remaining notes are on the crystal's structure and ground state.", "r²SCAN can give a metal moments that are too large, or that the real one lacks, and can choose the wrong order."], "caution": "The crystal's structure or ground state is in some doubt; see the notes after the results.", "values": {"filled_shells": {"Ba 5p": {"electrons_per_atom": 6.0, "centre_eV": -14.65, "lower_mark_eV": -14.8, "upper_mark_eV": -14.5}, "Ag 4d": {"electrons_per_atom": 9.9, "centre_eV": -4.89, "lower_mark_eV": -5.0, "upper_mark_eV": -4.8}}, "states_at_the_fermi_level_per_eV_per_atom": 0.99, "mean_states_per_eV_per_atom_in_ranges_from_the_fermi_level": {"−1.5 to 0 eV": 0.72, "−0.3 to 0 eV": 0.85, "0 to 0.3 eV": 1.0, "0 to 1.5 eV": 1.44}, "shares_at_the_fermi_level_percent": {"Ba 5d": 57, "Sr 4d": 19, "Ag 4d": 1, "the rest": 23}, "states_at_the_fermi_level_per_eV_per_atom_of_its_element": {"Ba 5d": 1.14, "Sr 4d": 0.76, "Ag 4d": 0.026}}, "structure": {"cell": {"a": 4.533, "b": 14.773, "c": 11.418}, "sites": [["Ba", "8f", 0, 0.1386, 0.0705], ["Sr", "4c", 0, 0.4126, 0.25], ["Ag", "4c", 0, 0.7532, 0.25]], "relaxed_in": "r²SCAN", "starting_structure": "a calculated one from the Alexandria database"}, "ground_state": {"method": "r²SCAN", "program": "our DFT code", "energy_above_hull_meV_per_atom": null, "magnetic_order": "ferromagnetic", "kind_of_order_is_decided_in_this_method": false}, "notes_on_the_results": {"notes": ["Within 1.5 eV of the Fermi level the density of states, per eV and atom and averaged over about 0.1 eV, is highest (1.83) at +0.50 eV. Within 1.5 eV of the Fermi level it is lowest (0.54) at the lower end of that range.", "The remaining notes are on the crystal's structure and ground state.", "The magnetic order is undecided, since no order with opposed spins was tried."]}, "run_times": {"this_property": ["Our DFT code, r²SCAN single point with density of states, 2 runs (8 atoms, 288 k-points, 2,400-point k-mesh for the density of states, spin-polarised): 6.0 to 12 min each on 16 vCPUs (Intel Xeon).", "Of these, the runs added for the analysis of the shells (methods run: r²SCAN) used 3.2 vCPU-hours.", "Of these, the runs added for the analysis of the Fermi level (methods run: r²SCAN) used 97 vCPU-minutes.", "A calculation may also rest on runs that weren't added for it."]}}